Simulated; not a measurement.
{"film": "W", "face": "W(110)", "precursor": "WH2Cp2", "co_reactants": ["O2", "CH3OH"], "abbreviations": {"CpH": "cyclopentadiene, C5H6", "Cp": "cyclopentadienyl, C5H5"}, "about": "A calculated cycle of thermal atomic layer deposition (ALD), in growth on one face of the film itself, so it says nothing of nucleation on another material. Its values are calculated, and use a measurement only where they say so. The precursor and the process may never have been tried, and volatility wasn't calculated. * marks an adsorbed species, (g) a gas and (s) a solid. Formulas show which atoms are joined, and no multiple bonds.", "caveat": "In rev-vdW-DF2's tests of this slab with Cl, CO and an adatom, a finer k-mesh than the energies' moved an energy of adsorption by up to 0.04 eV (2.1%), a wider cell (where the site was the same) by 0.010 eV (0.5%), and more held layers by 0.02 eV (0.8%), where the percentages are of those energies' mean size.", "series": ["Thermal ALD on W(110) with O2 and then CH3OH, in which the metal's precursor changes", "Thermal ALD on W(110) from WH2Cp2, in which the co-reactant changes", "Thermal ALD from WH2Cp2 and O2 and then CH3OH, in which the film or its face changes"], "conditions": "WH2Cp2 at 10 Pa for 2 s, then O2 at 100 Pa for 10 s, then CH3OH at 100 Pa for 10 s, each followed by 5 s in vacuum.", "method": {"slab": "The slab was cut from the crystal at rev-vdW-DF2's lattice (a = 3.172 Å), and is 6.7 Å thick, with its lowest 50% of atoms held.", "dft": "Plane-wave PAW DFT in our DFT code. Each adsorbed fragment and each step was calculated alone on a slab about 11 to 14 Å wide. Learned potentials proposed poses and paths, and rev-vdW-DF2 gave the structures and the adsorbates' harmonic vibrations. r²SCAN+rVV10, optB88-vdW and RPBE are single points on those. optB88-vdW is close kin to rev-vdW-DF2, so their agreement shows little. RPBE has no dispersion, and can leave a molecule unbound on those structures, which acts as a false barrier to its landing, so its kinetics means little for bulky precursors.", "network": "The steps were listed by rule: the loss of each ligand, the scissions of small fragments, chosen transfers of H and of ligands, and the ways to volatile products. A step outside that list may be faster. A metal complex or silane that any of our cycles doses is taken only in the pose in which it lands, even where a step makes it on the face. Some have a form that is lower by 0.2 to about 2 eV, so such a step can be far too slow. A larger ligand breaks down only by the one or two routes that a rough search with the learned potential PET-MAD found easiest, and takes H in one order. That choice matters: for one Ru precursor, adding other cycles' carbon fragments cut the growth 7 to 600 times, and the precursor's own deposition thousands of times.", "rates": "Harmonic transition-state theory, on the adsorbates' own modes less a saddle's lowest, with those under 50 cm⁻¹ raised to that, and ideal gases with their full entropy. There's no tunnelling, and equivalent paths count once. Diffusion and a molecule's landing in its adsorbed state are assumed to have no barrier. An atom joins or leaves a solid, with no barrier, as a bare adatom. On a flat face a lone one usually lies well above the solid, so the last ligand may leave more easily at a real step or island. A metal atom can also do so with one of the face's O, as at a kink, and in a further run with one halogen. Either can give etching, which may or may not be real. Where DFT's layers of a compound film's own elements, or of Al or Zn, gather into islands, atoms also pass straight between those and the solids, which can speed etching as well as growth, though a step's values are a lone adatom's. Other atoms first have to leave theirs.", "simulation": "Our own mean-field rate equations, with 15 sites a nm² and nothing fitted to measurements, ran from the clean face for up to 100 cycles. Residues can go on building up for thousands, so even a growth that isn't marked as still changing may later fall, or stop. By-products never return, one with a metal, Si or B but no C or H leaves no faster than its vapour pressure in that functional allows (where it isn't also a reactant, and the calculated solids and 100 Pa of O2 can make it up; RPBE's is often many powers of ten above the others', and can give false etching), and the face keeps its structure. In a cycle, residues stay on top and block the face, and a solid that their chemical potentials favour is only noted. The precursor was also run by itself, on the steps that all its cycles on this face share, and once more with its metal's carbides, nitrides, oxides and phosphides free to grow and one atomic layer of the film within reach. Any carbon of its own can also become graphite, with no barrier, in a third such run, and in no other. In those three its own O, and its N except on a nitride, are crowded as its other fragments are. No other solid has a surface of its own, so the model can miss the growth of an oxide that ends a real window. The cycles ended sooner only where they repeated exactly, or were very slow to integrate. Any others are marked as still changing if their deposit varied by over 5% plus 0.005 atoms a nm² in the last 30, unless they swing. A swing's mean can depend on the time steps. Bare foreign adatoms that are under 1e-20 a site name no solid, unless the face also holds islands of them, or bare carbon chains.", "crowding": "A fragment's binding weakens as in DFT's layers of it, or of one with the same two or more atoms other than H, and steeply beyond the densest, which a small cell can make too sharp for a large ligand. Any other, and NH3, is raised by the layer's spreading pressure times its van der Waals footprint, and if it's volatile by at most its binding. Any attraction in DFT's layers is left out, unless single atoms gather into islands. A gas with a calculated vapour pressure counts as volatile above 1e-4 Pa, a sharp switch that can itself start or stop the growth. Only this cycle's own layers lend their curves, so another cycle on this face may crowd the same fragment differently. A molecule that may lie on top of the layer takes almost no room, so one that evaporates slowly can pile up past a layer. A metal complex's saddle is raised as its reactants are, and any other by the mean of its two sides. There are no hydrogen bonds between unlike species, so NH3 and H2O are hindered too much. In 5678 of our rev-vdW-DF2 calculations of a fragment or a saddle in a layer of another, made after this rule was chosen, the mean rise was 0.52 eV, and 0.80 eV by this rule, whose mean error was 0.50 eV (77% of the rises' mean size). 40% of those layers were of O, CO, Cl or F, and 75% on pure metals. A full layer can jam, since a step's products need their whole size in it, which can give a false lack of growth. Growth can be very sensitive to those sizes: making one residue 7% smaller cut one cycle's a hundredfold, and giving fragments that differ only in H their own sizes, in place of one, moved some onsets by over 200 K, in several functionals alike. The model also assumes that H crowds only H, that bare metal atoms crowd only each other, that a co-reactant's own O, N, halogen, Si, B, Al or Zn species crowd only each other (but for O beside a halide or oxide precursor), and that all the rest crowd each other. In DFT's layers those groups do crowd each other. The assumption stands in for a real layer's defects and for reactions on top of it, so the groups' amounts can add up to more than a real face holds. One further run has a single group. Where a layer was calculated in two cells, and its lone fragment binds more strongly in the wider one than in the narrower, that gain is left out, as is any smaller repulsion."}, "checks_against_measurements": ["This model missed our pass mark against published processes (70% of each outcome right, and temperatures within 50 K, better than guessing their median and 75% in order). So did an earlier version, whose cases guided its changes. It ran at its own doses, on flat faces, and is fitted to no case, but wasn't built blind to any. Growth counted, self-limited or not, at any temperature that the paper tried, unless one foreign solid stayed favoured. The figures are rev-vdW-DF2's. Its new cases are too few for a pass. Of 6 processes that grew the metal, it grew it in 3, but all of those are just old cases with one more dose. In 6 that grew an oxide or a nitride, it grew no metal, but nothing else either. For 7 precursors, its temperatures of decomposition were a mean 219 K from the published ones (42% of the absolute temperature; +162 K with its sign), or 120 K (23%; +40 K) if their carbon can become graphite, against 85 K for guessing their median. Many of the published ones are only upper bounds, and one is disputed. On the old cases, which are no test of the changes, it grew the metal in 19 of the 24 that did (RPBE in 4, and rev-vdW-DF2 in 2 if every adsorbate crowds every other), and wrongly in 3 of the 11 that didn't. It was off by 78 K (16%; +58 K) in 18 lowest reported temperatures of growth, against 47 K for guessing, and by 267 K (50%; +255 K) in 8 of decomposition, or 126 K (24%; +37 K) with graphite, against 86 K. Temperatures outside 50 to 650 °C count as those ends, and without graphite 9 of the 15 precursors didn't decompose below 650 °C. Most of the processes that grew the metal burn the ligands of Ru, Rh or Ir, and none confirms the model's growth from a chloride, or of a silicide or an aluminide.", "The model also missed our pass mark on published processes for Co, Cu, Ni, Pt, W and four nitrides, with no silicide or aluminide among them. They were listed beforehand, but the model was then changed after runs on closely related cycles, and a few weren't calculated. In rev-vdW-DF2 it grew the metal in 13 of 15 that did (7 if every adsorbate crowds every other, and 4 in RPBE), though two of those were only a Cu precursor's own decomposition. The count stayed at 13 until more of nitrogen's steps were added, which made it 14, but that came after these results had been seen, so the gain is no test. It grew the metal in just 2 of 12 more that had been set aside as poorer tests. It grew a conducting nitride in 2 of 10 that did, and only from 450 °C. Of 28 that gave an oxide, another nitride or nothing, it wrongly grew the conductor in 11 (4 with that crowding), and nothing in 14. With O₂ or O₃ as the only co-reactant, all 12 processes of Co, Cu, Ni and W really gave oxides, but it gave the metal in 7. It was off by a mean 122 K (23% of the absolute temperature; +89 K with its sign) in 11 lowest reported temperatures of growth, most of all on the nitrides, against 79 K for guessing their median. In 11 temperatures of decomposition, many only bounds and none on Cu or Ni, it was off by 264 K (51%; +264 K), or 135 K (26%; +84 K) with graphite, against 66 K. Those figures count as 650 °C the 2 that didn't grow below that, and the 7 that didn't decompose (1 with graphite).", "Against the tabulated enthalpies of 26 whole reactions of 12 precursors (halides, carbonyls and RuO₄), for each molecule of precursor, the mean absolute error was 1.57 eV (47% of the mean size) in rev-vdW-DF2, 1.59 (47%) in r²SCAN+rVV10, 1.94 (57%) in optB88-vdW and 1.76 (52%) in RPBE. Every one was too far uphill in every method, so the methods' spread doesn't show this error. VASP repeated three of them in all but RPBE, and was a further 0.05 to 0.36 eV uphill (2% to 13% of the error). In rev-vdW-DF2, 93 differences between them of over 0.3 eV (5.1 on average) were 15% off, and 95% had the right sign. So rev-vdW-DF2 missed our pass mark (0.5 eV and 15%). For 3 that burn two precursors' ligands, the mean absolute error was 5.53 eV (8.9% of the mean size) in rev-vdW-DF2, 4.46 (7.1%) in r²SCAN+rVV10, 5.67 (9.1%) in optB88-vdW and 4.88 (7.8%) in RPBE. So rev-vdW-DF2 missed our pass mark (the same).", "Against 15 barriers of small molecules on Ru, Rh, Ir and NiAl, derived from measurements (three are those of functionals that match molecular beams, one of them RPBE), the mean absolute error was 0.41 eV (46% of the mean size) in rev-vdW-DF2, 0.50 (55%) in r²SCAN+rVV10, 0.35 (39%) in optB88-vdW and 0.16 (18%) in RPBE. On average rev-vdW-DF2 put the 7 from the gas 0.56 eV (77%) too low, the 5 splittings on the surface 0.29 eV (31%) too low and the 3 recombinations 0.28 eV (22%) too high. In rev-vdW-DF2, 29 differences between them of over 0.2 eV (0.87 on average) were 58% off, and 86% had the right sign. So rev-vdW-DF2 missed our pass mark (0.2 eV and 25%, with differences under 50% off and 85% right in sign). RPBE met it. Trends between faces are barely tested. No measured case had a halogen, a precursor or a large ligand, or was on Mo or a silicide.", "Against 9 binding energies of H, O and small molecules on Ru, Rh and Ir, derived from measurements, the mean absolute error was 0.33 eV (29% of the mean size) in rev-vdW-DF2, 0.49 (43%) in r²SCAN+rVV10, 0.33 (29%) in optB88-vdW and 0.29 (25%) in RPBE. In rev-vdW-DF2, all of them were too strong. RPBE's error is mostly that of NH₃ and two alkanes, which it binds too weakly or not at all. In rev-vdW-DF2, 7 differences between them of over 0.2 eV (0.61 on average) were 25% off, and 100% had the right sign. So rev-vdW-DF2 missed our pass mark (0.2 eV and 25%, with differences under 50% off and 85% right in sign). Trends between faces are barely tested. No measured case had a halogen, a precursor or a large ligand, or was on Mo or a compound."], "this_network": {"fragments": 78, "steps": {"with a saddle": 141, "with no saddle on their lowest proposed path": 2, "with an estimated top": 1, "left out for want of a value": 2}, "layers": 12, "left_out": ["WH* + H* → W* + H2*", "WH2* + H* → WH* + H2*"]}, "how_steps_are_given": "Each functional's list is the reaction energy and the barrier (electronic, in eV), and log10 of the rate constant per second at 200, 300 and 400 °C. All are for the bare face, and count from reactants that lie apart, so crowding changes them. A rate is the constant times each reactant's coverage, and a landing's is for one site at its dose's pressure. The bonds and the prefactor are rev-vdW-DF2's, and the prefactor goes with the electronic barrier at 300 °C. The lists of fastest steps rank only scissions, chosen transfers and desorption, and not additions or most other reverse steps, which may be faster.", "cycle": {"simulation": "rev-vdW-DF2's at 175 °C", "outcome": "self-limited growth", "its last cycle's balance for each W atom, to two figures, without traces but with side reactions, which an endless supply of gas can make huge": "WH2Cp2(g) + 60 CH3OH(g) + 19 O2(g) → W(s) + 28 CO2(g) + 42 CO(g) + 130 H2(g)", "route": "One closed route along that cycle's net flows, for one unit of W. Others run beside it, so its net reaction needn't be the balance. On balance this route takes up no CH3OH.", "net": {"reaction": "WH2Cp2(g) + 10 O2(g) → W(s) + 10 CO2(g) + 6 H2(g)", "electronic energy, and free energy at 200, 300 and 400 °C with each gas at 1 bar, in eV": {"rev-vdW-DF2": [-40.85, -44.1, -44.65, -45.23], "r²SCAN+rVV10": [-40.05, -43.3, -43.85, -44.43], "optB88-vdW": [-41.13, -44.38, -44.94, -45.51], "RPBE": [-40.53, -43.79, -44.34, -44.91]}, "agreement": "The functionals agree on the sign at 300 °C, where they differ by up to 1.09 eV, or 2% of its mean size.", "by_other_methods": {"about": "Enthalpy at 298 K, partly from measurement. The gases and the solid's free atoms are in each method, in Gaussians, with rev-vdW-DF2's vibrations. The atoms condense by their elements' measured enthalpies of sublimation (CRC Handbook, 2000), and a compound forms from its elements in rev-vdW-DF2. It has no spin–orbit coupling, whose lowering of a heavy atom would put deposition further downhill. No rate or simulation uses it. Against the tabulated enthalpies of 12 reductions of gaseous halides and oxides by H₂, the mean absolute error was 0.46 eV (20% of the mean size) in ωB97M-V, 0.55 (23%) in ωB97M(2) and 0.35 (15%) in CCSD(T). So ωB97M-V missed our pass mark (0.5 eV and 15%). On the 26 reactions by which the slabs' methods were checked, the mean absolute error was 0.72 eV (21% of the mean size) in ωB97M-V, 0.85 (25%) in ωB97M(2) and 0.32 (9.4%) in CCSD(T). On the 3 that burn ligands, the mean absolute error was 1.68 eV (2.7% of the mean size) in ωB97M-V, 1.68 (2.7%) in ωB97M(2) and 0.32 (2.1%) in CCSD(T) (on the 1 that gave a value). No scored case had Rh or Ir.", "enthalpy_at_25_°C_eV": {"CCSD(T)": -43.25, "ωB97M-V": -42.71, "ωB97M(2)": -42.28}}}, "doses": [{"dose": "WH2Cp2", "sum": "WH2Cp2(g) → W(s) + 2 CHCCHCHC* + 3 H2(g)", "steps": [{"step": "WH2Cp2(g) → WH2Cp2*", "rev-vdW-DF2": [-5.02, 0.0, 3.7, 3.6, 3.6], "r²SCAN+rVV10": [-5.53, 0.0, 3.7, 3.6, 3.6], "optB88-vdW": [-4.8, 0.0, 3.7, 3.6, 3.6], "RPBE": [-2.82, 0.0, 3.7, 3.6, 3.6]}, {"step": "WH2Cp2* → WH2(Cp)* + (Cp)*", "rev-vdW-DF2": [-0.29, 0.46, 8.0, 8.8, 9.4], "r²SCAN+rVV10": [-0.49, 0.41, 8.6, 9.4, 9.8], "optB88-vdW": [-0.3, 0.52, 7.5, 8.4, 9.0], "RPBE": [-0.63, 0.4, 8.7, 9.4, 9.9], "bonds_at_the_saddle": "W–C 2.75 Å", "log10_prefactor": 12.9}, {"step": "WH2(Cp)* → WH(Cp)* + H*", "rev-vdW-DF2": [-0.16, 0.21, 11.3, 11.6, 11.8], "r²SCAN+rVV10": [-0.24, 0.21, 11.2, 11.5, 11.8], "optB88-vdW": [-0.12, 0.23, 11.0, 11.3, 11.6], "RPBE": [-0.09, 0.29, 10.4, 10.8, 11.1], "bonds_at_the_saddle": "W–H 2.41 Å", "log10_prefactor": 13.4}, {"step": "WH(Cp)* → W(Cp)* + H*", "rev-vdW-DF2": [0.22, 0.52, 8.1, 9.0, 9.7], "r²SCAN+rVV10": [0.15, 0.52, 8.1, 9.1, 9.7], "optB88-vdW": [0.21, 0.51, 8.2, 9.2, 9.8], "RPBE": [0.05, 0.42, 9.2, 9.9, 10.5], "bonds_at_the_saddle": "W–H 2.62 Å", "log10_prefactor": 13.6}, {"step": "W(Cp)* → W* + (Cp)*", "note": "Its lowest proposed path only rose, with no saddle, so the barrier is a lower bound for that path.", "rev-vdW-DF2": [-0.06, 0.13, 11.3, 11.3, 11.3], "r²SCAN+rVV10": [-0.09, 0.14, 11.2, 11.2, 11.2], "optB88-vdW": [0.12, 0.33, 9.1, 9.5, 9.8], "RPBE": [0.57, 0.87, 3.4, 4.8, 5.8], "log10_prefactor": 12.4}, {"step": "(Cp)* → CHCHCHCHCH*", "times": "2", "rev-vdW-DF2": [-0.74, 0.48, 8.3, 9.1, 9.6], "r²SCAN+rVV10": [-0.9, 0.47, 8.3, 9.1, 9.6], "optB88-vdW": [-0.66, 0.5, 8.0, 8.9, 9.5], "RPBE": [-0.61, 0.5, 8.0, 8.8, 9.4], "bonds_at_the_saddle": "C–C 1.98 Å", "log10_prefactor": 13.2}, {"step": "CHCHCHCHCH* → CHCHCHCHC* + H*", "times": "2", "rev-vdW-DF2": [-0.57, 0.38, 9.8, 10.5, 10.9], "r²SCAN+rVV10": [-0.68, 0.43, 9.3, 10.1, 10.6], "optB88-vdW": [-0.63, 0.35, 10.2, 10.8, 11.2], "RPBE": [-0.68, 0.33, 10.4, 10.9, 11.3], "bonds_at_the_saddle": "C–H 1.54 Å", "log10_prefactor": 13.8}, {"step": "CHCHCHCHC* → CHCCHCHC* + H*", "times": "2", "rev-vdW-DF2": [-0.84, 0.3, 10.7, 11.1, 11.3], "r²SCAN+rVV10": [-1.01, 0.26, 11.1, 11.4, 11.6], "optB88-vdW": [-0.77, 0.37, 9.9, 10.4, 10.8], "RPBE": [-0.81, 0.38, 9.8, 10.3, 10.7], "bonds_at_the_saddle": "C–H 1.42 Å", "log10_prefactor": 13.7}, {"step": "2 H* → H2*", "times": "3", "rev-vdW-DF2": [1.03, 1.07, 2.5, 4.6, 6.0], "r²SCAN+rVV10": [1.21, 1.23, 0.6, 3.0, 4.8], "optB88-vdW": [1.0, 1.05, 2.8, 4.7, 6.1], "RPBE": [1.01, 1.06, 2.7, 4.7, 6.1], "bonds_at_the_saddle": "H–H 1.05 Å", "log10_prefactor": 14.0}, {"step": "H2* → H2(g)", "times": "3", "rev-vdW-DF2": [0.43, 0.43, 10.3, 11.0, 11.5], "r²SCAN+rVV10": [0.58, 0.58, 8.8, 9.7, 10.4], "optB88-vdW": [0.37, 0.37, 11.0, 11.5, 11.9], "RPBE": [0.25, 0.25, 12.2, 12.6, 12.8], "log10_prefactor": 14.8}, {"step": "W* → W(s)", "reaction_energy_eV": {"rev-vdW-DF2": -1.3, "r²SCAN+rVV10": -1.36, "optB88-vdW": -1.22, "RPBE": -1.2}}]}, {"dose": "O2", "sum": "2 CHCCHCHC* + 10 O2(g) → 10 CO2(g) + 3 H2(g)", "steps": [{"step": "CHCCHCHC* → CCHCHC* + CH*", "times": "2", "rev-vdW-DF2": [-0.34, 0.93, 4.2, 5.8, 7.0], "r²SCAN+rVV10": [-0.53, 0.94, 4.1, 5.8, 6.9], "optB88-vdW": [-0.33, 0.95, 4.0, 5.7, 6.9], "RPBE": [-0.42, 0.95, 4.0, 5.7, 6.9], "bonds_at_the_saddle": "C–C 2.03 Å", "log10_prefactor": 14.0}, {"step": "CCHCHC* → CCHCC* + H*", "times": "2", "rev-vdW-DF2": [-0.03, 0.98, 3.6, 5.2, 6.4], "r²SCAN+rVV10": [-0.11, 1.03, 3.1, 4.8, 6.0], "optB88-vdW": [0.05, 1.07, 2.7, 4.5, 5.7], "RPBE": [0.05, 1.08, 2.6, 4.4, 5.6], "bonds_at_the_saddle": "C–H 1.41 Å", "log10_prefactor": 13.9}, {"step": "CCHCC* → CHC* + C2*", "times": "2", "rev-vdW-DF2": [-1.31, 0.26, 10.4, 10.8, 11.1], "r²SCAN+rVV10": [-1.62, 0.16, 11.5, 11.7, 11.9], "optB88-vdW": [-1.29, 0.31, 9.8, 10.4, 10.7], "RPBE": [-1.33, 0.33, 9.7, 10.2, 10.6], "bonds_at_the_saddle": "C–C 1.80 Å", "log10_prefactor": 13.1}, {"step": "O2(g) → O2*", "times": "10", "rev-vdW-DF2": [-1.62, 0.0, 5.2, 5.1, 5.1], "r²SCAN+rVV10": [-1.41, 0.0, 5.2, 5.1, 5.1], "optB88-vdW": [-1.65, 0.0, 5.2, 5.1, 5.1], "RPBE": [-1.17, 0.0, 5.2, 5.1, 5.1]}, {"step": "CHC* → C2* + H*", "times": "2", "rev-vdW-DF2": [-0.15, 1.0, 3.8, 5.5, 6.7], "r²SCAN+rVV10": [-0.28, 1.04, 3.5, 5.2, 6.4], "optB88-vdW": [-0.13, 1.04, 3.5, 5.2, 6.4], "RPBE": [-0.12, 1.08, 3.0, 4.9, 6.1], "bonds_at_the_saddle": "C–H 1.61 Å", "log10_prefactor": 14.3}, {"step": "O2* → 2 O*, with no saddle by assumption", "times": "10", "note": "Many starts of O2* fell apart as they relaxed on the learned potential PET-MAD, so the simulation lets it split and rejoin with no saddle, beside any path that has one. DFT didn't test that.", "reaction_energy_eV": {"rev-vdW-DF2": -6.97, "r²SCAN+rVV10": -7.58, "optB88-vdW": -6.98, "RPBE": -6.43}}, {"step": "C2* + O* → CCO*", "times": "4", "rev-vdW-DF2": [2.29, 2.89, -17.4, -12.1, -8.3], "r²SCAN+rVV10": [2.57, 3.2, -20.7, -14.8, -10.6], "optB88-vdW": [2.31, 2.9, -17.4, -12.1, -8.3], "RPBE": [2.12, 2.87, -17.2, -11.9, -8.1], "bonds_at_the_saddle": "C–O 1.58 Å", "log10_prefactor": 13.4}, {"step": "CCO* → CO* + C*", "times": "4", "rev-vdW-DF2": [-0.27, 0.83, 4.9, 6.5, 7.6], "r²SCAN+rVV10": [-0.43, 0.89, 4.3, 6.0, 7.1], "optB88-vdW": [-0.26, 0.77, 5.6, 7.0, 8.0], "RPBE": [-0.22, 0.62, 7.2, 8.3, 9.2], "bonds_at_the_saddle": "C–C 1.76 Å", "log10_prefactor": 13.8}, {"step": "CH* + O* → HCO*", "times": "2", "rev-vdW-DF2": [1.98, 2.15, -9.9, -5.9, -3.1], "r²SCAN+rVV10": [2.2, 2.39, -12.5, -8.0, -4.9], "optB88-vdW": [1.98, 2.13, -9.6, -5.7, -2.9], "RPBE": [1.97, 2.15, -9.9, -5.9, -3.0], "bonds_at_the_saddle": "C–O 1.81 Å", "log10_prefactor": 13.1}, {"step": "HCO* → CO* + H*", "times": "2", "rev-vdW-DF2": [-0.02, 0.92, 5.1, 6.6, 7.7], "r²SCAN+rVV10": [-0.12, 0.94, 4.9, 6.5, 7.6], "optB88-vdW": [0.01, 0.96, 4.6, 6.2, 7.4], "RPBE": [-0.18, 0.79, 6.4, 7.7, 8.7], "bonds_at_the_saddle": "C–H 1.45 Å", "log10_prefactor": 14.7}, {"step": "C* + O* → CO*", "times": "4", "rev-vdW-DF2": [1.85, 2.49, -13.0, -8.4, -5.2], "r²SCAN+rVV10": [2.06, 2.76, -15.9, -10.8, -7.2], "optB88-vdW": [1.81, 2.45, -12.6, -8.0, -4.9], "RPBE": [1.53, 2.36, -11.6, -7.2, -4.2], "bonds_at_the_saddle": "C–O 1.88 Å", "log10_prefactor": 13.5}, {"step": "CO* + O* → CO2*", "times": "10", "rev-vdW-DF2": [1.52, 1.69, -5.3, -2.2, 0.0], "r²SCAN+rVV10": [1.7, 1.89, -7.4, -3.9, -1.4], "optB88-vdW": [1.53, 1.68, -5.2, -2.1, 0.1], "RPBE": [1.56, 1.71, -5.5, -2.4, -0.1], "bonds_at_the_saddle": "C–O 1.69 Å", "log10_prefactor": 12.7}, {"step": "CO2* → CO2(g)", "times": "10", "rev-vdW-DF2": [1.63, 1.63, -0.7, 2.3, 4.4], "r²SCAN+rVV10": [1.89, 1.89, -3.5, 0.0, 2.4], "optB88-vdW": [1.58, 1.58, -0.2, 2.7, 4.7], "RPBE": [0.7, 0.7, 9.2, 10.4, 11.3], "log10_prefactor": 16.6}, {"step": "2 H* → H2*", "times": "3", "values": "as above"}, {"step": "H2* → H2(g)", "times": "3", "values": "as above"}]}]}, "competing_reactions": {"fastest_steps_of_each_reactant_and_ligand": {"WH2Cp2*": [{"step": "WH2Cp2* → WHCp2* + H*", "rev-vdW-DF2": [-0.16, 0.25, 11.5, 11.9, 12.2], "r²SCAN+rVV10": [-0.29, 0.2, 12.0, 12.3, 12.5], "optB88-vdW": [-0.1, 0.3, 11.0, 11.5, 11.8], "RPBE": [-0.23, 0.23, 11.7, 12.1, 12.3], "bonds_at_the_saddle": "W–H 2.35 Å", "log10_prefactor": 14.1}, {"step": "WH2Cp2* → WH2(Cp)* + (Cp)*", "values": "as above"}, {"step": "WH2Cp2* → WH2(cyclo[CCHCHCHCH])(Cp)* + H*", "rev-vdW-DF2": [-0.81, 0.75, 6.8, 8.0, 8.8], "r²SCAN+rVV10": [-0.9, 0.83, 6.0, 7.3, 8.3], "optB88-vdW": [-0.81, 0.79, 6.4, 7.7, 8.6], "RPBE": [-0.84, 0.8, 6.3, 7.6, 8.5], "bonds_at_the_saddle": "C–H 1.69 Å", "log10_prefactor": 14.6}, {"step": "WH2Cp2* → WH2Cp2(g)", "rev-vdW-DF2": [5.02, 5.02, -36.2, -26.7, -20.1], "r²SCAN+rVV10": [5.53, 5.53, -41.6, -31.2, -24.0], "optB88-vdW": [4.8, 4.8, -33.9, -24.9, -18.5], "RPBE": [2.82, 2.82, -12.7, -7.4, -3.7], "log10_prefactor": 17.4}], "O2*": [{"step": "O2* → 2 O*, with no saddle by assumption", "values": "as above"}, {"step": "O2* → 2 O*", "rev-vdW-DF2": [-6.97, 0.11, 11.4, 11.6, 11.7], "r²SCAN+rVV10": [-7.58, 0.09, 11.6, 11.8, 11.9], "optB88-vdW": [-6.98, 0.1, 11.5, 11.6, 11.8], "RPBE": [-6.43, 0.18, 10.6, 10.9, 11.2], "bonds_at_the_saddle": "O–O 1.30 Å", "log10_prefactor": 12.5}, {"step": "O2* → O2(g)", "rev-vdW-DF2": [1.62, 1.62, -0.9, 2.0, 4.0], "r²SCAN+rVV10": [1.41, 1.41, 1.3, 3.8, 5.5], "optB88-vdW": [1.65, 1.65, -1.2, 1.7, 3.7], "RPBE": [1.17, 1.17, 3.9, 5.9, 7.3], "log10_prefactor": 16.2}], "CH3OH*": [{"step": "CH3OH* → CH3O* + H*", "rev-vdW-DF2": [-1.48, 0.32, 10.9, 11.2, 11.4], "r²SCAN+rVV10": [-1.67, 0.31, 10.9, 11.2, 11.4], "optB88-vdW": [-1.46, 0.37, 10.3, 10.7, 11.0], "RPBE": [-1.22, 0.47, 9.3, 9.9, 10.3], "bonds_at_the_saddle": "O–H 1.19 Å", "log10_prefactor": 14.0}, {"step": "CH3OH* → CH3OH(g)", "rev-vdW-DF2": [0.9, 0.9, 7.2, 8.7, 9.7], "r²SCAN+rVV10": [1.05, 1.05, 5.6, 7.4, 8.6], "optB88-vdW": [0.92, 0.92, 7.0, 8.5, 9.6], "RPBE": [0.32, 0.32, 13.0, 13.1, 13.1], "log10_prefactor": 16.6}, {"step": "CH3OH* → CH2OH* + H*", "rev-vdW-DF2": [-0.6, 0.72, 5.8, 6.8, 7.6], "r²SCAN+rVV10": [-0.8, 0.72, 5.8, 6.9, 7.6], "optB88-vdW": [-0.48, 0.82, 4.7, 6.0, 6.9], "RPBE": [-0.35, 0.91, 3.8, 5.2, 6.2], "bonds_at_the_saddle": "C–H 1.46 Å", "log10_prefactor": 13.2}], "(Cp)*": [{"step": "(Cp)* → CHCHCHCHCH*", "values": "as above"}, {"step": "(Cp)* → cyclo[CCHCHCHCH]* + H*", "rev-vdW-DF2": [-0.29, 0.91, 5.3, 6.8, 7.8], "r²SCAN+rVV10": [-0.45, 0.95, 4.9, 6.5, 7.5], "optB88-vdW": [-0.25, 0.95, 4.9, 6.5, 7.5], "RPBE": [-0.27, 0.94, 5.1, 6.6, 7.6], "bonds_at_the_saddle": "C–H 1.63 Å", "log10_prefactor": 14.8}, {"step": "(Cp)* + O* → cyclo[CCHCHCHCH]* + OH*", "rev-vdW-DF2": [1.0, 1.45, -1.2, 1.3, 3.1], "r²SCAN+rVV10": [0.96, 1.54, -2.0, 0.6, 2.5], "optB88-vdW": [1.02, 1.49, -1.6, 1.0, 2.8], "RPBE": [1.02, 1.51, -1.8, 0.8, 2.7], "bonds_at_the_saddle": "C–H 1.56 Å, H–O 1.15 Å", "log10_prefactor": 14.1}]}, "the_precursor_alone": {"about": "One dose and purge of the precursor on the clean face at 400 °C, in rev-vdW-DF2's simulation.", "gases_given_off_less_taken_up_per_nm2": {"H2(g)": 8.4, "WH2Cp2(g)": -1.6, "C2H2(g)": 0.051}, "left_on_each_nm2": {"C2*": 4.7, "CCHCC*": 1.3, "CHCCHCHC*": 0.13}, "one_of_its_routes": "WH2Cp2(g) → W(s) + 2 CCHCC* + 5 H2(g) + C2*", "steps": [{"step": "WH2Cp2(g) → WH2Cp2*", "values": "as above"}, {"step": "WH2Cp2* → WHCp2* + H*", "values": "as above"}, {"step": "WHCp2* → WCp2* + H*", "rev-vdW-DF2": [-0.19, 0.14, 12.1, 12.2, 12.4], "r²SCAN+rVV10": [-0.31, 0.14, 12.1, 12.3, 12.4], "optB88-vdW": [-0.13, 0.18, 11.6, 11.9, 12.0], "RPBE": [-0.13, 0.25, 11.0, 11.3, 11.6], "bonds_at_the_saddle": "W–H 2.36 Å", "log10_prefactor": 13.5}, {"step": "WCp2* → W(cyclo[CCHCHCHCH])(Cp)* + H*", "rev-vdW-DF2": [-0.73, 0.35, 10.6, 11.0, 11.3], "r²SCAN+rVV10": [-0.8, 0.35, 10.6, 11.0, 11.3], "optB88-vdW": [-0.79, 0.42, 9.8, 10.4, 10.8], "RPBE": [-0.84, 0.43, 9.7, 10.3, 10.7], "bonds_at_the_saddle": "C–H 1.53 Å", "log10_prefactor": 14.1}, {"step": "W(cyclo[CCHCHCHCH])(Cp)* → W(Cp)* + cyclo[CCHCHCHCH]*", "rev-vdW-DF2": [0.56, 0.95, 3.0, 4.7, 6.0], "r²SCAN+rVV10": [0.37, 1.03, 2.1, 4.0, 5.3], "optB88-vdW": [0.55, 0.93, 3.2, 4.9, 6.1], "RPBE": [0.27, 0.86, 3.9, 5.5, 6.6], "bonds_at_the_saddle": "W–C 3.32 Å", "log10_prefactor": 13.1}, {"step": "W(Cp)* → W* + (Cp)*", "values": "as above"}, {"step": "(Cp)* → CHCHCHCHCH*", "values": "as above"}, {"step": "cyclo[CCHCHCHCH]* → CHCHCHCHC*", "rev-vdW-DF2": [-1.03, 0.41, 9.3, 10.0, 10.5], "r²SCAN+rVV10": [-1.13, 0.45, 8.9, 9.7, 10.2], "optB88-vdW": [-1.03, 0.42, 9.2, 9.9, 10.4], "RPBE": [-1.02, 0.42, 9.2, 9.9, 10.4], "bonds_at_the_saddle": "C–C 1.94 Å", "log10_prefactor": 13.6}, {"step": "CHCHCHCHCH* → CHCHCHCHC* + H*", "values": "as above"}, {"step": "CHCHCHCHC* → CHCCHCHC* + H*", "times": "2", "values": "as above"}, {"step": "CHCCHCHC* → CCHCHC* + CH*", "times": "2", "values": "as above"}, {"step": "CCHCHC* → CCHCC* + H*", "times": "2", "values": "as above"}, {"step": "CH* → C* + H*", "times": "2", "rev-vdW-DF2": [0.11, 1.28, 0.6, 2.8, 4.4], "r²SCAN+rVV10": [0.01, 1.27, 0.7, 2.9, 4.4], "optB88-vdW": [0.17, 1.33, 0.1, 2.3, 4.0], "RPBE": [0.25, 1.32, 0.2, 2.5, 4.1], "bonds_at_the_saddle": "C–H 1.58 Å", "log10_prefactor": 14.1}, {"step": "2 C* → C2*", "rev-vdW-DF2": [-0.17, 1.71, -4.8, -1.7, 0.5], "r²SCAN+rVV10": [-0.07, 1.87, -6.5, -3.1, -0.7], "optB88-vdW": [-0.24, 1.65, -4.1, -1.1, 1.0], "RPBE": [-0.37, 1.5, -2.5, 0.2, 2.2], "bonds_at_the_saddle": "C–C 2.04 Å", "log10_prefactor": 13.4}, {"step": "2 H* → H2*", "times": "5", "values": "as above"}, {"step": "H2* → H2(g)", "times": "5", "values": "as above"}, {"step": "W* → W(s)", "values": "as above"}]}, "by_thermodynamics": {"about": "Each reactant's most favourable overall reaction by itself or with the film, whatever its rate, among the calculated solids and this network's gases, by rev-vdW-DF2's free energy at 300 °C.", "WH2Cp2": {"reaction": "9 W(s) + WH2Cp2(g) → 10 WC(s) + 6 H2(g)", "electronic energy, and free energy at 200, 300 and 400 °C with each gas at 1 bar, in eV": {"rev-vdW-DF2": [-6.65, -10.3, -10.79, -11.28], "r²SCAN+rVV10": [-6.09, -9.73, -10.22, -10.72], "optB88-vdW": [-6.27, -9.92, -10.41, -10.9], "RPBE": [-3.11, -6.76, -7.25, -7.74]}, "agreement": "The functionals agree on the sign at 300 °C, where they differ by up to 3.54 eV, or 37% of its mean size."}, "O2": {"reaction": "0.7234 W(s) + O2(g) → 0.04255 W17O47(s)", "electronic energy, and free energy at 200, 300 and 400 °C with each gas at 1 bar, in eV": {"rev-vdW-DF2": [-6.19, -5.28, -5.1, -4.92], "r²SCAN+rVV10": [-6.32, -5.42, -5.24, -5.06], "optB88-vdW": [-6.47, -5.56, -5.38, -5.2], "RPBE": [-5.42, -4.51, -4.33, -4.15]}, "agreement": "The functionals agree on the sign at 300 °C, where they differ by up to 1.05 eV, or 21% of its mean size."}, "CH3OH": {"reaction": "1.362 W(s) + CH3OH(g) → 0.02128 W17O47(s) + WC(s) + 2 H2(g)", "electronic energy, and free energy at 200, 300 and 400 °C with each gas at 1 bar, in eV": {"rev-vdW-DF2": [-1.29, -1.99, -2.04, -2.11], "r²SCAN+rVV10": [-1.2, -1.9, -1.96, -2.02], "optB88-vdW": [-1.41, -2.11, -2.16, -2.23], "RPBE": [-0.6, -1.29, -1.35, -1.41]}, "agreement": "The functionals agree on the sign at 300 °C, where they differ by up to 0.81 eV, or 43% of its mean size."}}, "decomposition_in_the_gas": {"method": "Single points in Gaussian bases in our DFT code, on PBE0-D3(BJ) structures, for the single steps that a search with the learned potential OrbMol-v2 found likeliest. Saddles have transition-state theory's rates, and bonds that break without one a ceiling, from rejoining at every collision. The rates are for 10 Pa of the vapour in 100 Pa of N2, and are forward ones alone, so less is lost where the products rejoin. Surfaces, chains and routes of several steps aren't counted, and can be far faster. Against 5 measured rates of silanes' and aluminium alkyls' eliminations at high pressure, the rates were off by a mean factor of 18.1 in ωB97M-V, 19.8 in PBE0-D3(BJ) and 86.0 in r²SCAN-D4. As free-energy barriers, in ωB97M-V, 8 differences between them of over 0.2 eV (0.68 on average) were 29% off, and 100% had the right sign. So ωB97M-V missed our pass mark (tenfold, with differences under 50% off and 85% right in sign). No transition metal's rate was checked, nor the slowing at low pressure. These rates aren't in the simulation.", "WH2Cp2": {"fastest_at_400_°C": "WH2Cp2 → WCp2 + H2", "doubts": ["Some of these results are doubtful; see the notes after them."], "log10 of a ceiling on the calculated channels' forward rate per second at 200, 300 and 400 °C": {"ωB97M-V": [0.0, 3.2, 5.3], "PBE0-D3(BJ)": [-0.8, 2.5, 4.8], "r²SCAN-D4": [-0.6, 2.7, 5.0], "ωB97M(2)": [-3.0, 0.8, 3.4], "CCSD(T)": [-1.4, 2.0, 4.4]}, "notes_on_the_results": {"doubts": ["The fastest channel, WH2Cp2 → WCp2 + H2, needs a change of spin, so its real rate may be lower by many powers of ten."]}}, "O2": {"fastest_at_400_°C": "O2 → 2 O", "log10 of a ceiling on the calculated channels' forward rate per second at 200, 300 and 400 °C": {"ωB97M-V": [-48.3, -38.7, -32.0], "PBE0-D3(BJ)": [-49.1, -39.4, -32.5], "r²SCAN-D4": [-51.4, -41.2, -34.1], "ωB97M(2)": [-47.9, -38.4, -31.7], "CCSD(T)": [-45.8, -36.6, -30.2]}}, "CH3OH": {"fastest_at_400_°C": "CH3OH → CH3 + OH", "log10 of a ceiling on the calculated channels' forward rate per second at 200, 300 and 400 °C": {"ωB97M-V": [-27.2, -20.1, -15.0], "PBE0-D3(BJ)": [-26.3, -19.3, -14.4], "r²SCAN-D4": [-24.5, -17.9, -13.2], "ωB97M(2)": [-27.5, -20.3, -15.2], "CCSD(T)": [-26.8, -19.7, -14.8]}}}}, "simulated_growth": {"about": "Simulated every 25 °C. Growth is the metal's atoms a nm² in the last cycle, and counts from 0.15. It's unlimited, as in chemical vapour deposition, if it's over 30 or if a dose of the precursor by itself still deposits over a quarter as much after 200 to 1,900 s of it, on the shared steps, which lack any traps or routes that this cycle's add. That deposit may then still be changing, by tenfold or more. What one reactant deposits otherwise is named at about that share, and etching is a net loss of the metal. Such rates assume an endless supply of gas. Self-limited growth needn't be saturated, since the cycle may clear the residues that stop a reactant by itself. A window is where growth is self-limited, the metal's share of the deposit is within 9 at.% of the film's, the precursor doesn't go on depositing with its residues, and no foreign solid is named. One is named only if it's favoured at the end of every dose (in unlimited growth, of the precursor's), among the elements and the incomplete set of compounds, nearly all binary, that were calculated. The face also has to hold over one atom a nm² of each of its foreign elements, even if only in whole ligands, so a solid may be favoured within a window too. Of several, the one that gains most for each of its atoms is named, though another may be more stable. All four functionals put every checked deposition from a halide, a carbonyl or RuO4 too far uphill, by about half of its enthalpy's mean size, so a lack of growth, or etching, may be false even where they agree.", "doubt": "As the precursor lands, a ligand already lets go of much of its hold on the metal, so its binding includes that, and its first barriers aren't those of the whole molecule. Whether a search finds such a form is partly chance, and can make similar precursors' binding differ by over 2 eV. The precursor's carbon has no sink in the model's main runs, so any that stays shuts the face, and limits the growth by assumption. A lack of deposition by the precursor alone, or a window's upper end, is therefore no sign that it's stable. In the other limit, if its carbon can also become graphite with no barrier, which may be too easy, the precursor alone first goes on depositing at 150 °C in rev-vdW-DF2. Only bare C atoms and chains become graphite, so any other fragments can jam the face, and delay that by over 100 K. Near or below the simulated amounts of O*, DFT's layers rebuild the face or react, so their saturation is unsure, and a real face may go on reacting. Whether rev-vdW-DF2 has a window rests on which adsorbates are assumed to crowd each other.", "rev-vdW-DF2": {"outcomes": {"50 to 100 °C": "no growth of W, with solid W17O47 favoured", "125 to 200 °C": "self-limited growth", "225 to 450 °C": "no growth of W", "475 to 650 °C": "self-limited growth"}, "°C": [100, 150, 200, 250, 300, 350, 400], "W in a cycle": [0, 1.3, 0.54, 0.04, 0.015, 0.0069, 0.012], "W from the precursor alone, with no sink for its carbon": [0, 0, 0, 0, 0, 0, 0], "W from the precursor alone, if its residues can form solids, and its carbon graphite, with no barrier": [0, 0.72, 2.1, 7.6, 89, 930, 7000], "C left in broken ligands by its first dose": [18, 18, 18, 17, 17, 16, 15], "at_100_°C_where_the_cycles_give_no_growth": {"left_on_each_nm2": {"O*": 20, "H*": 8.7, "CHCCHCHC*": 3.4, "WO(Cp)*": 0.11}, "most_limiting_step": "CHCCHCHC* → CCHCHC* + CH*, in the dose and purge of CH3OH. Its barrier on the bare face is 0.93 eV. Made ten times faster both ways, it raises the growth a few cycles later from 3.9e-05 to 1.3, the most of 30 tried that pile up no residue. Over the last 20 of 200 more cycles the mean growth is 1.2 with that haste, and 2.5e-05 without."}}, "r²SCAN+rVV10": {"outcomes": {"50 °C": "no growth of W, with solid W17O47 favoured", "75 °C": "no growth of W, with solid WO3 favoured", "100 °C": "no growth of W, with solid W17O47 favoured", "125 °C": "no growth of W, with solid WO2 favoured", "150 to 250 °C": "self-limited growth", "275 to 300 °C": "no growth of W", "325 to 350 °C": "no growth of W, with solid WO2 favoured", "375 to 550 °C": "no growth of W", "575 to 650 °C": "self-limited growth"}, "°C": [100, 150, 200, 250, 300, 350, 400], "W in a cycle": [0, 1.2, 1.0, 0.44, 0.01, 0, 0], "W from the precursor alone, with no sink for its carbon": [0, 0, 0, 0, 0, 0, 0], "W from the precursor alone, if its residues can form solids, and its carbon graphite, with no barrier": [0, 0.017, 1.6, 3.0, 22, 220, 1900], "C left in broken ligands by its first dose": [15, 18, 18, 18, 17, 16, 16], "at_125_°C_where_the_cycles_give_no_growth": {"left_on_each_nm2": {"O*": 14, "H*": 13, "CHCCHCHC*": 2.3, "CHCO*": 0.81}, "most_limiting_step": "CHCCHCHC* → CCHCHC* + CH*, in the dose and purge of O2. Its barrier on the bare face is 0.94 eV. Made ten times faster both ways, it raises the growth a few cycles later from 0.12 to 0.35, the most of 25 tried that pile up no residue. Over the last 20 of 200 more cycles the mean growth is 0.31 with that haste, and 0.12 without."}}, "optB88-vdW": {"outcomes": {"50 to 100 °C": "no growth of W, with solid W17O47 favoured", "125 to 200 °C": "self-limited growth, with solid W17O47 favoured", "225 to 250 °C": "no growth of W, with solid W17O47 favoured", "275 to 425 °C": "no growth of W", "450 to 650 °C": "self-limited growth"}, "°C": [100, 150, 200, 250, 300, 350, 400], "W in a cycle": [0, 1.5, 0.3, 0.049, 0.017, 0.0086, 0.032], "W from the precursor alone, with no sink for its carbon": [0, 0, 0, 0, 0, 0, 0], "W from the precursor alone, if its residues can form solids, and its carbon graphite, with no barrier": [0, 0.89, 2.0, 6.6, 82, 880, 6200], "C left in broken ligands by its first dose": [18, 18, 18, 17, 17, 16, 16], "at_100_°C_where_the_cycles_give_no_growth": {"left_on_each_nm2": {"O*": 20, "CHCCHCHC*": 3.4, "H*": 2.1, "WO(Cp)*": 0.065}, "most_limiting_step": "CHCCHCHC* → CCHCHC* + CH*, in the dose and purge of CH3OH. Its barrier on the bare face is 0.95 eV. Made ten times faster both ways, it raises the growth a few cycles later from 3.2e-08 to 1.5, the most of 44 tried that pile up no residue. Over the last 20 of 200 more cycles the mean growth is 1.4 with that haste, and 3.2e-08 without."}}, "RPBE": {"outcomes": {"50 to 100 °C": "no growth of W, with solid WO3 favoured", "125 to 650 °C": "self-limited growth"}, "°C": [100, 150, 200, 250, 300, 350, 400], "W in a cycle": [0, 1.0, 1.1, 0.82, 0.71, 0.71, 0.74], "W from the precursor alone, with no sink for its carbon": [0, 0, 0, 0, 0, 0, 0], "W from the precursor alone, if its residues can form solids, and its carbon graphite, with no barrier": [0.15, 2.3, 26, 450, 5000, 37000, 100000], "C left in broken ligands by its first dose": [18, 18, 17, 16, 15, 14, 14], "at_100_°C_where_the_cycles_give_no_growth": {"left_on_each_nm2": {"O*": 17, "WO(Cp)*": 3.0, "H*": 0.12}}}, "rev-vdW-DF2, if every adsorbate crowds every other": {"50 to 125 °C": "no growth of W, with solid W17O47 favoured", "150 to 375 °C": "no growth of W, with solid C favoured", "400 to 650 °C": "no growth of W, with solid W17O47 favoured"}}, "one_simulated_cycle": {"about": "Cycle 3 of rev-vdW-DF2's simulation at 175 °C, on each nm². Only the largest amounts are given.", "doses": [{"dose": "WH2Cp2", "gases_given_off_less_taken_up": {"CO(g)": 5.1, "H2(g)": 4.5, "WH2Cp2(g)": -0.95, "CpH(g)": 0.0076}, "left_after_its_purge": {"O*": 14, "H*": 4.9, "C*": 2.9, "C2*": 1.9, "CHCCHCHC*": 1.7}}, {"dose": "O2", "gases_given_off_less_taken_up": {"O2(g)": -18, "CO2(g)": 13, "H2(g)": 3.7}, "left_after_its_purge": {"O*": 20, "H*": 2.7, "CO2*": 2.0}}, {"dose": "CH3OH", "gases_given_off_less_taken_up": {"H2(g)": 110, "CH3OH(g)": -57, "CO(g)": 35, "CO2(g)": 13}, "left_after_its_purge": {"O*": 14, "H*": 6.0, "CCO*": 2.0, "CHCO*": 1.7, "CO*": 1.4, "C*": 1.2}}]}, "simulated_window_up_to_400_°C": {"rev-vdW-DF2": "125 to 200 °C", "r²SCAN+rVV10": "150 to 250 °C", "optB88-vdW": "none", "RPBE": "125 to 400 °C", "agreement": "The functionals disagree on whether there is one.", "rev-vdW-DF2, if every adsorbate crowds every other": "none", "rev-vdW-DF2, if the steps whose tops weren't found have no barrier": "125 to 200 °C", "what the precursor's own deposition leaves of each window if its carbon can also become graphite with no barrier": {"rev-vdW-DF2": "125 °C", "r²SCAN+rVV10": "150 °C", "RPBE": "none"}, "caveat": "Within rev-vdW-DF2's window, a long dose of the precursor by itself favours solid C. It might go on decomposing on that solid, which the model can't show, so a real window may end far lower.", "solids_within_a_cycle": "At 175 °C rev-vdW-DF2 favours solid C after WH2Cp2, by 0.80 eV an atom; and W17O47 after O2, by 1.86 eV an atom; and WC after CH3OH, by 0.35 eV an atom. The model keeps such atoms on top, for another dose to remove, so a real film may be less pure, or that solid.", "self-limited growth, without the window's other conditions": {"rev-vdW-DF2": "125 to 200 °C", "r²SCAN+rVV10": "150 to 250 °C", "optB88-vdW": "125 to 200 °C", "RPBE": "125 to 400 °C"}}}